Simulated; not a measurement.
{"formula": "SrGaH5", "space_group": "Pnma", "property": "surface energy and band edges", "of": {"face": "(0 0 1)", "termination": "Sr, with 2 H at 0.13 Å beneath it as cut"}, "method": {"name": "r²SCAN on a slab, with HSE06 for the band edges that are marked so", "program": "dft", "known_error": "In our tests on ten faces, ionisation energies were on average 0.4 eV off in HSE06 and 0.8 in r²SCAN, and up to 1.1 and 1.7 too low (MgO), and seven faces' affinities 0.3 and 0.4 eV off on average, and up to 0.9 and 1.2; the surface energy is untested."}, "notes": ["The slab is bare and stoichiometric. A learned potential (PET-OMat) chose its cut and starting positions, from which r²SCAN relaxed it, with its middle held. A reconstruction may have been missed.", "The remaining notes are on the crystal's structure and ground state.", "The gap in r²SCAN is typically 20 to 30% too narrow, by our tests."], "structure": {"cell": {"a": 8.53, "b": 4.708, "c": 8.775}, "sites": [["Sr", "4c", 0.0065, 0.25, 0.1839], ["Ga", "4c", 0.1647, 0.25, 0.5835], ["H", "4c", 0.023, 0.25, 0.9118], ["H", "4c", 0.2159, 0.25, 0.41], ["H", "4c", 0.479, 0.25, 0.9028], ["H", "8d", 0.2253, 0.5235, 0.6691]], "relaxed_in": "r²SCAN", "starting_structure": "a calculated one from the Materials Project", "slab": {"atoms": 84, "thickness_A": 26.3, "surface_cell": {"a": 4.71, "b": 8.53, "gamma": 90.0}}}, "values": {"surface_energy_J_per_m2": 0.4, "ionisation_energy_eV": 4.65, "electron_affinity_eV": 0.74, "ionisation_energy_hse06_eV": 5.1, "electron_affinity_hse06_eV": 0.5, "gap_at_face_eV": 3.92, "tensile_surface_stress_averaged_over_directions_N_per_m": -0.2, "outer_atoms_move_out_from_slab_middle_A": {"Sr": -0.42}}, "ground_state": {"method": "r²SCAN", "program": "dft", "energy_above_hull_meV_per_atom": 24, "magnetic_order": "none"}, "notes_on_the_results": {"notes": ["The cut breaks 14.9 Sr–H (2.59 to 2.67 Å) bonds per nm², besides 10.0 Sr–H (3.04 Å) contacts, for the two new faces together.", "Another cut of this face gives 0.44 J/m²."]}, "run_times": {"this_property": ["The learned potential PET-OMat, first guess at the structure, which DFT may not use (28 atoms): 12 s on 4 vCPUs (Intel Xeon).", "The learned potential PET-OMat, screening and relaxations of candidate slabs, 4 runs: from 3.5 min (at most 128 atoms, 1 face) to 18 min (at most 128 atoms, 13 faces) on 16 vCPUs, summing to 29 min.", "r²SCAN relaxation in a fixed cell, 6 runs (8 k-points, cell with vacuum): from 21 s (56 atoms, 5 steps) to 32 s (84 atoms, 3 steps) on 16 vCPUs (AMD EPYC), summing to 2.6 min.", "r²SCAN relaxation in a fixed cell (84 atoms, 8 k-points, cell with vacuum, 5 steps): 5 s on one H100 GPU.", "r²SCAN relaxation in a fixed cell (56 atoms, 8 k-points, cell with vacuum, 4 steps): 49 s on 4 vCPUs (AMD EPYC 9R45).", "r²SCAN single point, 9 runs (cell with vacuum): from 9 s (56 atoms, 10 k-points) to 23 s (84 atoms, 10 k-points) on 16 vCPUs (AMD EPYC), summing to 2.4 min.", "r²SCAN single point, 6 runs: from 8 s (28 atoms, 45 k-points) to 36 s (56 atoms, 6 k-points, cell with vacuum) on 4 vCPUs, summing to 1.8 min.", "r²SCAN single point with band energies, 4 runs (84 atoms, cell with vacuum): from 40 s to 59 s (both of those: 15 k-points, bands at 22 k-points) on 16 vCPUs, summing to 3.4 min.", "r²SCAN single point with band energies, 2 runs (28 atoms, bands at 1 k-point): 6 s (16 k-points) and 7 s (45 k-points) on 4 vCPUs.", "HSE06 single point with band energies (28 atoms, 16 k-points, bands at 2 k-points): 23 s on 16 vCPUs (AMD EPYC).", "HSE06 single point, 4 runs (56 atoms, cell with vacuum): from 25 s (3 k-points) to 1.9 min (6 k-points) on 16 vCPUs, summing to 3.4 min.", "Together these used 11 vCPU-hours and 5 s of an H100.", "These runs were for 4 cuts of its faces together."]}}